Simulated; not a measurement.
{"formula": "MgTe", "space_group": "P6_3mc", "property": "an insulator's quasiparticle gap, as photoemission measures it", "method": {"name": "a repeat of G₀W₀, starting from the crystal as relaxed in r²SCAN+rVV10", "program": "VASP 6.6.1", "settings": {"start": "r²SCAN"}, "as_run": ["G₀W₀ was repeated only on a coarser k-mesh and with the smaller bases, with no estimate of the repeat's own error. The corrections for finer meshes and for the largest basis are our DFT code's in both results, and are unchecked."], "by_quantity": ["band gap, least direct gap: G₀W₀ from r²SCAN"], "the_first_calculation_in_general": "One step of many-body perturbation theory corrects a starting functional's band edges for screened exchange and correlation. Excitons, phonons and spin–orbit coupling, which usually lower absorption edges, are left out. Started from r²SCAN it averaged 0.1 eV above 24 simple solids' measured gaps, and started from HSE06 0.3, scattering by 0.2. From r²SCAN, shallow filled d levels left gaps too narrow, by 1.4 eV in CuCl and 0.5 in ZnO, probably partly because our basis is incomplete. Our DFT code calculates the quasiparticle levels. Our own scripts extrapolate them in plane waves and k-points, interpolate the corrections onto the crystal's denser bands, and for heavy atoms may estimate spin–orbit coupling from its effect in r²SCAN."}, "notes": ["VASP repeated G₀W₀ from r²SCAN on the ground state's structure, with its own PAW files, on 32 k-points. VASP also repeated the runs that extrapolate the basis, up to a cutoff of 165 eV in the screening, on a coarse mesh. The corrections for finer meshes and higher cutoffs are our DFT code's."], "caution": "Some of these results are doubtful; see the notes after them.", "structure": {"cell": {"a": 4.559, "c": 7.426}, "sites": [["Mg", "2b", "1/3", "2/3", 0], ["Te", "2b", "1/3", "2/3", 0.3762]], "relaxed_in": "r²SCAN+rVV10", "starting_structure": "a measured one from the Crystallography Open Database"}, "values": {"band_gap_by_G₀W₀_from_r²SCAN_in_eV": 4.12, "least_direct_gap_by_G₀W₀_from_r²SCAN_in_eV": 4.12, "excess_of_the_least_direct_gap_over_the_band_gap_by_G₀W₀_from_r²SCAN_in_eV": 0}, "notes_on_the_results": {"notes": ["Band gap by G₀W₀: 4.12 eV with VASP's runs in place of those of our DFT code, against 4.14 from our DFT code alone.", "G₀W₀ was repeated only on a coarser k-mesh and with the smaller bases, with no estimate of the repeat's own error. The corrections for finer meshes and for the largest basis are our DFT code's in both results, and are unchecked."]}, "run_times": {"this_calculation": ["VASP, G₀W₀@r²SCAN quasiparticle energies with their ground state, 4 runs (4 atoms): from 1.9 min (2×2×2 k-mesh, 336 bands, 100 eV screening cutoff) to 5.9 min (32 k-points, 336 bands, 100 eV screening cutoff) on 16 vCPUs, summing to 13 min."]}}